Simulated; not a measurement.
{"formula": "Si3P4", "space_group": "P-43m", "property": "band gap", "method": {"name": "HSE06, without phonons or spin–orbit coupling, but for the values that name the coupling", "program": "dft", "known_error": "In our tests on 150 semiconductors to which it gave 1 to 4 eV, HSE06 missed the measured gap by 0.3 eV on average, and was up to about 1 eV too narrow in ionic ones."}, "values": {"band_gap_eV": 1.01, "gap_type": "indirect", "valence_top_at": "R", "conduction_bottom_at": "Γ", "least_direct_gap_eV": 1.09, "least_direct_gap_at": "Γ", "band_gap_with_spin_orbit_eV": 1.0}, "structure": {"cell": {"a": 5.083}, "sites": [["Si", "3c", 0, 0.5, 0.5], ["P", "4e", 0.2274, 0.2274, 0.2274]], "relaxed_in": "r²SCAN", "starting_structure": "a calculated one from the Alexandria database"}, "ground_state": {"method": "r²SCAN", "program": "dft", "energy_above_hull_meV_per_atom": 31, "band_gap_eV": 0.61, "magnetic_order": "none"}, "notes_on_the_results": {"notes": ["The gap with spin–orbit coupling is HSE06's, less the 0.01 eV that the coupling takes from the gap in r²SCAN on this structure."]}, "run_times": {"this_property": ["HSE06 single point with band energies (7 atoms, 108 k-points, bands at 2 k-points): 7 s on 16 vCPUs (AMD EPYC).", "r²SCAN+SOC single point with band energies (7 atoms, 108 k-points, with a search for the band edges over many further k-points): 8 s on 16 vCPUs (AMD EPYC).", "Together these used 4.0 vCPU-minutes.", "Of these, the runs added for a study of the band edges with spin–orbit coupling (methods run: r²SCAN+SOC) used 2.1 vCPU-minutes.", "A calculation may also rest on runs that weren't added for it."]}}